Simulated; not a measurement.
{"material": "ZrO2 with S on 6.25% of the anion sites, stress-free", "wanted": "its permittivity, stiffness and piezoelectric constants", "series": ["Fluorite oxides with 4 S on anion sites, in a cell of 32 formula units, stress-free: the host changes", "ZrO2 with n S on anion sites, in a cell of 32 formula units, stress-free: the number n changes"], "method": "Plane-wave PAW DFT in our DFT code, at 0 K, in a neutral periodic cell of 32 formula units, Zr32O60S4, with a smooth cutoff centred at 570 eV (510 in HSE06). Structures were searched with the learned potential PET-MAD, and relaxed on the forces of r²SCAN+rVV10. Vacancies and guest anions are on the lowest sites that a search of each stress-free phase found. The search for the tetragonal phase leans against forms in which Hf and Zr lose their eighth bond, so such a form can lie lower. The cell's edges are relaxed and its angles held, but for the monoclinic one. Values in r²SCAN, PBEsol, LDA and HSE06 are each relaxed again in that functional, on its own lattice. Gaps are between the last filled and the first empty level on four k-points that include Γ, after a search for lower electronic states. Optical permittivities and Born charges are by perturbation theory, on k-points that our DFT code refines. The ions' harmonic response, the stiffness and the Berry phases are by finite differences on the k-point (¼, ¼, ¼), and in HSE06 on those four points.", "definitions": "Permittivities are relative and at fixed strain, stiffnesses are at fixed field, and piezoelectric constants are the proper ones. All are those of one domain, with no part from moving walls, hopping defects or a change of phase. Axes 1, 2 and 3 are x, y and z, which lie along or near each cell's a, b and c. In the polar phase a is the long axis, and c points along the polarisation as counted from the fluorite structure. The tetragonal phase has a cell like the fluorite's, and its fourfold axis is that of its largest shift, which is usually a. d33f is along c, with the plane across it clamped. A mean is a third of the trace. The effective polar frequency is that at which one vibration with all the Born charges' strength would give the ions' part of the permittivity. The shifts are means along axis 3, for a field or a strain along it, and linearity is tested only there. Coordinations are Hoppe's effective ones.", "known_errors": ["Mean errors of r²SCAN+rVV10 against measurements at room temperature, with marks that were set beforehand: monoclinic and polar fluorites' static permittivity, 17% on 4 values (mark 25%); bulk yttria-stabilised zirconia's static permittivity, 21% on 4 values (mark 20%) and 44% on 1 change with doping, which misses; doped tetragonal and cubic films' static permittivity, 41% on 6 values (mark 25%), which misses; yttria-stabilised zirconia's optical permittivity, 9% on 1 value (mark 10%).", "For HfO2 and its alloys alone, the sizes were off by these amounts: static permittivity −31 to +145% (8 values).", "For ZrO2 and its alloys alone, the sizes were off by these amounts: static permittivity −11 to +27% (6 values); optical permittivity +9% (1 value).", "Laboratories differ by up to about half on these permittivities. Stiffnesses, piezoelectric constants, strained films and uncompensated vacancies weren't checked against measurements.", "Against denser k-meshes, in one or two doped cells, the semilocal permittivities, stiffnesses and e33 moved by 0.2% at most, and the shears' e by under 2%, but the one k-point splits tetragonal HfO2's two equal principal values by up to 6%.", "In 16 polar cells VASP, along our DFT code's patterns of shifts, differed on average by 2.9% in the ions' part of ε33, 3.7% in e33 and 0.6% in C33.", "In 3 doped hafnias, the standard deviation between two or three quasi-random arrangements was 0 to 2% in the monoclinic phase's mean static permittivity, 1 to 5% in the polar one's, 18 to 39% in the tetragonal one's and 7 to 43% in e33.", "In 5 doped zirconias, the standard deviation between two or three quasi-random arrangements was 0 to 1% in the monoclinic phase's mean static permittivity, 1 to 10% in the polar one's, 2 to 7% in the tetragonal one's and 3 to 32% in e33."], "doubts": ["Some of these results are doubtful; see the notes after them."], "phases": {"polar orthorhombic (Pca2₁)": {"mean_static_permittivity": {"r²SCAN+rVV10": 28.6, "r²SCAN": 29.5, "PBEsol": 29.7, "LDA": 28.0, "HSE06": 28.2}, "static_permittivity_11_22_33": {"r²SCAN+rVV10": [23.8, 28.1, 33.8], "r²SCAN": [24.7, 29.4, 34.3], "PBEsol": [25.1, 30.2, 33.9], "LDA": [23.3, 27.9, 32.9], "HSE06": [23.6, 28.2, 32.8]}, "mean_optical_permittivity": {"r²SCAN+rVV10": 5.54, "r²SCAN": 5.51, "PBEsol": 6.08, "LDA": 6.08, "HSE06": 5.11}, "e33_C_per_m2": {"r²SCAN+rVV10": -1.74, "r²SCAN": -1.6, "PBEsol": -1.69, "LDA": -2.04, "HSE06": -1.6}, "e31_C_per_m2": {"r²SCAN+rVV10": -1.35, "r²SCAN": -1.56, "PBEsol": -1.11, "LDA": -0.83, "HSE06": -1.61}, "e32_C_per_m2": {"r²SCAN+rVV10": -2.29, "r²SCAN": -2.32, "PBEsol": -2.21, "LDA": -2.22, "HSE06": -2.21}, "e15_C_per_m2": {"r²SCAN+rVV10": -0.31, "r²SCAN": -0.37, "PBEsol": -0.31, "LDA": -0.26, "HSE06": -0.4}, "e24_C_per_m2": {"r²SCAN+rVV10": 0.51, "r²SCAN": 0.52, "PBEsol": 0.55, "LDA": 0.53, "HSE06": 0.45}, "d33_pm_per_V": {"r²SCAN+rVV10": -3.2, "r²SCAN": -2.6, "PBEsol": -3.5, "LDA": -5.3, "HSE06": -2.6}, "d31_pm_per_V": {"r²SCAN+rVV10": 0.0, "r²SCAN": -1.1, "PBEsol": 1.6, "LDA": 4.2, "HSE06": -1.6}, "d32_pm_per_V": {"r²SCAN+rVV10": -6.0, "r²SCAN": -5.9, "PBEsol": -7.1, "LDA": -8.3, "HSE06": -5.2}, "d15_pm_per_V": {"r²SCAN+rVV10": -3.6, "r²SCAN": -4.5, "PBEsol": -3.9, "LDA": -3.0, "HSE06": -5.0}, "d24_pm_per_V": {"r²SCAN+rVV10": 9.7, "r²SCAN": 10.0, "PBEsol": 12.1, "LDA": 12.2, "HSE06": 8.3}, "d33f_pm_per_V": {"r²SCAN+rVV10": -5.55, "r²SCAN": -5.12, "PBEsol": -5.74, "LDA": -6.95, "HSE06": -4.94}, "C11_C22_C33_GPa": {"r²SCAN+rVV10": [346, 321, 315], "r²SCAN": [330, 319, 317], "PBEsol": [332, 309, 307], "LDA": [356, 323, 316], "HSE06": [328, 333, 330]}, "C23_C13_C12_GPa": {"r²SCAN+rVV10": [122, 104, 165], "r²SCAN": [119, 97, 152], "PBEsol": [120, 106, 166], "LDA": [127, 118, 188], "HSE06": [121, 94, 149]}, "C44_C55_C66_GPa": {"r²SCAN+rVV10": [53, 88, 115], "r²SCAN": [52, 82, 111], "PBEsol": [46, 83, 110], "LDA": [45, 91, 118], "HSE06": [54, 82, 112]}, "Hill_bulk_and_shear_moduli_GPa": {"r²SCAN+rVV10": [195, 87], "r²SCAN": [189, 85], "PBEsol": [191, 80], "LDA": [205, 82], "HSE06": [191, 87]}, "gap_eV": {"r²SCAN+rVV10": 2.71, "r²SCAN": 2.71, "PBEsol": 2.26, "LDA": 2.2, "HSE06": 3.52}, "lattice_constants_A": {"r²SCAN+rVV10": [5.324, 5.143, 5.103], "r²SCAN": [5.338, 5.155, 5.12], "PBEsol": [5.307, 5.132, 5.086], "LDA": [5.265, 5.098, 5.042], "HSE06": [5.317, 5.143, 5.105]}, "what_explains_them_in_r²SCAN+rVV10": {"volume_per_cation_site_A3": 34.93, "density_g_per_cm3": 5.954, "by_element": {"Zr": {"coordination": 6.5, "bond_A": 2.16, "bader_charge_e": 2.65, "mean_born_charge_e": 5.38, "shift_against_O_pm_per_MV_per_cm": 1.14, "shift_against_O_pm_per_percent_of_strain": -1.1}, "O": {"coordination": 3.4, "bond_A": 2.153, "bader_charge_e": -1.34, "mean_born_charge_e": -2.73}, "S": {"coordination": 3.7, "bond_A": 2.555, "bader_charge_e": -1.13, "mean_born_charge_e": -2.06, "shift_against_O_pm_per_MV_per_cm": -1.04, "shift_against_O_pm_per_percent_of_strain": 1.11}}, "largest_shear_stress_that_the_held_shape_leaves_GPa": 0.5, "anions'_mean_polar_shift_A": 0.366, "vacancies'_and_guest_anions'_sites": [{"what": "S", "bonded_sites": ["Zr", "Zr", "Zr"]}, {"what": "S", "bonded_sites": ["Zr", "Zr", "Zr"]}, {"what": "S", "bonded_sites": ["Zr", "Zr", "Zr"]}, {"what": "S", "bonded_sites": ["Zr", "Zr", "Zr"]}], "effective_polar_frequency_per_cm": 281, "ions'_part_of_the_permittivity_33": {"linear": 28.4, "between fields of ±1 MV/cm": 28.5}, "with_the_ions_clamped": {"e33_C_per_m2": 0.51, "C33_GPa": 377}, "ions'_part_of_e33_C_per_m2": {"linear": -2.25, "between strains of ±0.5%": -2.25}}}, "tetragonal (P4₂/nmc)": {"mean_static_permittivity": {"r²SCAN+rVV10": 33.2, "r²SCAN": 34.7, "PBEsol": 34.4, "LDA": 32.1, "HSE06": 33.4}, "static_permittivity's_principal_values": {"r²SCAN+rVV10": [20.9, 37.4, 41.4], "r²SCAN": [20.9, 37.4, 45.9], "PBEsol": [22.1, 37.0, 44.1], "LDA": [22.0, 35.1, 39.2], "HSE06": [20.6, 34.3, 45.2]}, "mean_optical_permittivity": {"r²SCAN+rVV10": 5.37, "r²SCAN": 5.34, "PBEsol": 5.89, "LDA": 5.92, "HSE06": 4.96}, "Hill_bulk_and_shear_moduli_GPa": {"r²SCAN+rVV10": [177, 58]}, "gap_eV": {"r²SCAN+rVV10": 3.14, "r²SCAN": 3.17, "PBEsol": 2.65, "LDA": 2.58, "HSE06": 4.04}, "lattice_constants_A": {"r²SCAN+rVV10": [5.323, 5.167, 5.185], "r²SCAN": [5.347, 5.179, 5.197], "PBEsol": [5.299, 5.154, 5.173], "LDA": [5.24, 5.117, 5.135], "HSE06": [5.33, 5.164, 5.183]}, "share_of_Hf_and_Zr_with_eight_bonds_of_those_that_vacancies_allow": {"r²SCAN+rVV10": 0.34, "r²SCAN": 0.31, "PBEsol": 0.34, "LDA": 0.34, "HSE06": 0.25}, "what_explains_them_in_r²SCAN+rVV10": {"volume_per_cation_site_A3": 35.65, "density_g_per_cm3": 5.833, "by_element": {"Zr": {"coordination": 6.2, "bond_A": 2.149, "bader_charge_e": 2.65, "mean_born_charge_e": 5.38, "shift_against_O_pm_per_MV_per_cm": 1.37}, "O": {"coordination": 3.2, "bond_A": 2.146, "bader_charge_e": -1.34, "mean_born_charge_e": -2.73}, "S": {"coordination": 4.1, "bond_A": 2.555, "bader_charge_e": -1.14, "mean_born_charge_e": -1.99, "shift_against_O_pm_per_MV_per_cm": 0.18}}, "largest_shear_stress_that_the_held_shape_leaves_GPa": 1.1, "anions'_mean_tetragonal_shift_along_a_b_c_A": [0.33, 0.01, 0.0], "vacancies'_and_guest_anions'_sites": [{"what": "S", "bonded_sites": ["Zr", "Zr", "Zr", "Zr"]}, {"what": "S", "bonded_sites": ["Zr", "Zr", "Zr", "Zr"]}, {"what": "S", "bonded_sites": ["Zr", "Zr", "Zr", "Zr"]}, {"what": "S", "bonded_sites": ["Zr", "Zr", "Zr", "Zr"]}], "effective_polar_frequency_per_cm": 252, "ions'_part_of_the_permittivity_33": {"linear": 32.0, "between fields of ±1 MV/cm": 32.3}}}, "monoclinic (P2₁/c)": {"mean_static_permittivity": {"r²SCAN+rVV10": 22.2, "r²SCAN": 22.9, "PBEsol": 23.3, "LDA": 21.8, "HSE06": 22.0}, "static_permittivity's_principal_values": {"r²SCAN+rVV10": [18.6, 23.0, 25.1], "r²SCAN": [19.1, 23.9, 25.8], "PBEsol": [19.2, 24.1, 26.6], "LDA": [18.1, 22.3, 24.9], "HSE06": [18.6, 22.7, 24.5]}, "mean_optical_permittivity": {"r²SCAN+rVV10": 5.4, "r²SCAN": 5.36, "PBEsol": 5.91, "LDA": 5.91, "HSE06": 4.97}, "Hill_bulk_and_shear_moduli_GPa": {"r²SCAN+rVV10": [176, 88]}, "gap_eV": {"r²SCAN+rVV10": 2.59, "r²SCAN": 2.59, "PBEsol": 2.1, "LDA": 2.03, "HSE06": 3.36}, "lattice_constants_A": {"r²SCAN+rVV10": [5.229, 5.184, 5.319], "r²SCAN": [5.259, 5.207, 5.322], "PBEsol": [5.226, 5.176, 5.303], "LDA": [5.176, 5.133, 5.27], "HSE06": [5.251, 5.206, 5.294]}, "what_explains_them_in_r²SCAN+rVV10": {"angles_deg": [90.0, 90.0, 98.5], "volume_per_cation_site_A3": 35.65, "density_g_per_cm3": 5.833, "by_element": {"Zr": {"coordination": 6.5, "bond_A": 2.159, "bader_charge_e": 2.65, "mean_born_charge_e": 5.34, "shift_against_O_pm_per_MV_per_cm": 0.63}, "O": {"coordination": 3.4, "bond_A": 2.152, "bader_charge_e": -1.34, "mean_born_charge_e": -2.71}, "S": {"coordination": 3.8, "bond_A": 2.592, "bader_charge_e": -1.14, "mean_born_charge_e": -2.07, "shift_against_O_pm_per_MV_per_cm": -0.01}}, "largest_shear_stress_that_the_held_shape_leaves_GPa": 0.2, "vacancies'_and_guest_anions'_sites": [{"what": "S", "bonded_sites": ["Zr", "Zr", "Zr"]}, {"what": "S", "bonded_sites": ["Zr", "Zr", "Zr"]}, {"what": "S", "bonded_sites": ["Zr", "Zr", "Zr"]}, {"what": "S", "bonded_sites": ["Zr", "Zr", "Zr"]}], "effective_polar_frequency_per_cm": 325, "ions'_part_of_the_permittivity_33": {"linear": 17.5, "between fields of ±1 MV/cm": 17.5}}}}, "changes": {"from": "ZrO2, stress-free", "the polar phase's mean static permittivity": {"r²SCAN+rVV10": 3.6, "r²SCAN": 3.7, "PBEsol": 3.3, "LDA": 3.5, "HSE06": 3.4, "methods_agree_on_the_sign": "yes"}, "the polar phase's e33, in C/m²": {"r²SCAN+rVV10": -0.08, "r²SCAN": -0.12, "PBEsol": -0.13, "LDA": -0.26, "HSE06": -0.19, "methods_agree_on_the_sign": "yes"}, "the polar phase's d33 with its plane clamped, in pm/V": {"r²SCAN+rVV10": -1.12, "r²SCAN": -1.22, "PBEsol": -1.45, "LDA": -2.19, "HSE06": -1.38, "methods_agree_on_the_sign": "yes"}, "the tetragonal phase's mean static permittivity": {"r²SCAN+rVV10": -15.5, "r²SCAN": -22.1, "PBEsol": -17.1, "LDA": -8.1, "HSE06": -18.9, "methods_agree_on_the_sign": "yes"}, "the monoclinic phase's mean static permittivity": {"r²SCAN+rVV10": 2.4, "r²SCAN": 2.8, "PBEsol": 2.7, "LDA": 2.3, "HSE06": 2.8, "methods_agree_on_the_sign": "yes"}}, "r²SCAN+rVV10_structure_of_the_polar_phase": {"cell_A": [[10.647, 0.0, 0.0], [0.0, 10.286, 0.0], [0.0, 0.0, 10.205]], "fractional_positions": {"Zr": "0.9830 0.9910 0.9946; 0.0001 0.9829 0.4942; 0.0145 0.7590 0.7494; 0.0185 0.7520 0.2461; 0.9874 0.4888 0.9965; 0.9943 0.4914 0.4978; 0.0146 0.2545 0.7469; 0.0136 0.2527 0.2460; 0.7625 0.9888 0.7601; 0.7755 0.9643 0.2530; 0.7335 0.7593 0.9990; 0.7375 0.7541 0.5039; 0.7683 0.4942 0.7586; 0.7729 0.5006 0.2422; 0.7319 0.2548 0.0015; 0.7398 0.3102 0.4998; 0.4799 0.9975 0.0028; 0.4806 0.9589 0.4997; 0.5150 0.7590 0.7567; 0.5145 0.7537 0.2435; 0.4810 0.4963 0.9971; 0.4784 0.4974 0.5108; 0.5155 0.2615 0.7680; 0.5118 0.3063 0.2551; 0.2655 0.9918 0.7489; 0.2516 0.9831 0.2397; 0.2350 0.7566 0.9943; 0.2332 0.7540 0.5020; 0.2619 0.4875 0.7510; 0.2587 0.4920 0.2466; 0.2319 0.2553 0.9967; 0.2378 0.2514 0.4994", "O": "0.8686 0.8502 0.8751; 0.8826 0.8532 0.6254; 0.8781 0.8394 0.3762; 0.8838 0.8506 0.1237; 0.9357 0.5886 0.8162; 0.8144 0.5830 0.5613; 0.9403 0.5882 0.3128; 0.8171 0.5904 0.0597; 0.8674 0.3519 0.8746; 0.8877 0.3631 0.6277; 0.8784 0.3696 0.3752; 0.8898 0.3630 0.1210; 0.9379 0.0826 0.8041; 0.9544 0.0680 0.2958; 0.8115 0.0747 0.0323; 0.6155 0.8971 0.8791; 0.6276 0.8885 0.6320; 0.6210 0.8791 0.3785; 0.6371 0.8912 0.1254; 0.6848 0.6645 0.8148; 0.5630 0.6653 0.5636; 0.6922 0.6674 0.3027; 0.5617 0.6668 0.0575; 0.6223 0.4014 0.8796; 0.6278 0.4111 0.6355; 0.6247 0.4282 0.3796; 0.6237 0.4143 0.1247; 0.6887 0.1666 0.7977; 0.5534 0.1804 0.0118; 0.3684 0.8574 0.8745; 0.3771 0.8432 0.6286; 0.3654 0.8476 0.3740; 0.3753 0.8460 0.1219; 0.4328 0.5881 0.8142; 0.3121 0.5875 0.5681; 0.4355 0.5868 0.3106; 0.3130 0.5880 0.0645; 0.3647 0.3581 0.8792; 0.3779 0.3607 0.6354; 0.3607 0.3683 0.3782; 0.3779 0.3583 0.1240; 0.4321 0.0860 0.8048; 0.3058 0.0723 0.5592; 0.3005 0.0790 0.0464; 0.1164 0.8929 0.8705; 0.1326 0.8893 0.6232; 0.1228 0.8842 0.3701; 0.1284 0.8877 0.1173; 0.1834 0.6596 0.8155; 0.0648 0.6607 0.5679; 0.1832 0.6544 0.3222; 0.0691 0.6541 0.0685; 0.1159 0.3907 0.8718; 0.1344 0.3899 0.6216; 0.1178 0.3862 0.3723; 0.1335 0.3880 0.1229; 0.1837 0.1622 0.8100; 0.0652 0.1590 0.5607; 0.1904 0.1573 0.3133; 0.0612 0.1610 0.0610", "S": "0.7916 0.0794 0.5260; 0.5356 0.1895 0.5223; 0.7203 0.1964 0.2592; 0.4648 0.0723 0.2657"}}, "notes_on_the_results": {"doubts": ["In every method the tetragonal cell has distorted with the cell's own period, and only 25 to 34% of the Hf and Zr that could have eight bonds keep them. That can halve its permittivity."]}, "run_times": ["one phase's search with PET-MAD, and its r²SCAN+rVV10 relaxations in our DFT code, 6 runs (96 atoms): 681 to 8,617 s each on 8 vCPUs (AMD EPYC, Intel Xeon).", "r²SCAN+rVV10 relaxations and responses to fields and strains, for 3 phases, in our DFT code (96 atoms): 3,913 s on 16 vCPUs (AMD EPYC 9755).", "the phases relaxed again in r²SCAN, in our DFT code, with steps from PET-MAD (96 atoms): 194 s on 8 vCPUs (AMD EPYC).", "r²SCAN relaxations and responses to fields and strains, for 3 phases, in our DFT code (96 atoms): 1,314 s on 16 vCPUs (AMD EPYC).", "the phases relaxed again in PBEsol, in our DFT code, with steps from PET-MAD (96 atoms): 123 s on 8 vCPUs (AMD EPYC).", "PBEsol relaxations and responses to fields and strains, for 3 phases, in our DFT code (96 atoms): 1,176 s on 16 vCPUs (Intel Xeon).", "the phases relaxed again in LDA, in our DFT code, with steps from PET-MAD (96 atoms): 119 s on 8 vCPUs (AMD EPYC).", "LDA relaxations and responses to fields and strains, for 3 phases, in our DFT code (96 atoms): 1,707 s on 16 vCPUs (Intel Xeon).", "HSE06 relaxations and responses to fields and strains, for 3 phases, in our DFT code (96 atoms): 374 s on one H100."]}